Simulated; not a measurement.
{"formula": "ZrTi2Ni4Sb4", "space_group": "I-42m", "property": "relaxed structure and formation energy", "method": {"name": "r²SCAN", "program": "dft", "known_error": "On compounds other than oxides and halides in our tests, it missed measured formation enthalpies by 0.06 eV per atom and volumes by 1.6% on average. Its competing phases and elements may have used one too. Put on one zero, their energies agreed within 0.13 meV per atom in nine of ten, but about one magnetic run in fifty ended in another state."}, "notes": ["A learned potential took the relaxation's first steps, and DFT finished it. No distortion of lower symmetry was looked for, except any that an order of spins or orbitals brings, so the crystal may be unstable against one.", "The values with spin–orbit coupling rest on a further run, with no atom moved. All the others leave it out.", "The hull is built from a list of measured and predicted phases of these elements, in the same method. Most of those were relaxed by a learned potential and then loosely by DFT, which in a few left the potential's cell as it was.", "In our tests the cohesive energies of 22 transition metals missed by 0.4 eV per atom on average, and a compound carries its elements' errors in proportion.", "A label such as Sb1 counts that element's sites, in the structure's order.", "Our list of phases has no other structure of this formula, so none was compared."], "caution": "Some of these results are doubtful; see the notes after them.", "values": {"formation_energy_eV_per_atom": -0.653, "energy_above_hull_meV_per_atom": 11, "cohesive_energy_eV_per_atom": 4.64, "band_gap_eV": 0.84, "gap_is_direct": false, "least_direct_gap_eV": 1.15, "density_g_per_cm3": 7.26, "volume_Å3_per_atom": 18.91, "magnetic_order": "none", "formation_energy_with_spin_orbit_eV_per_atom": -0.65, "band_gap_with_spin_orbit_eV": 0.81, "least_direct_gap_with_spin_orbit_eV": 1.13, "dimensions_of_bonding": 3, "is_polar": false, "nearest_neighbours_Å": {"Ni–Sb": 2.5, "Ti–Ni": 2.52, "Zr–Ni": 2.56}, "neighbours": {"Zr": "4 Ni at 2.56 Å and 6 Sb (4 at 2.98 and 2 at 3.09 Å)", "Ti": "4 Ni at 2.52 Å and 6 Sb (2 at 2.93 and 4 at 2.98 Å)", "Ni": "4 Sb (1 at 2.50, 1 at 2.54 and 2 at 2.62 Å), 2 Ti at 2.52 Å and 1 Zr at 2.56 Å", "Sb1": "4 Ni at 2.62 Å, 2 Ti at 2.93 Å and 2 Zr at 2.98 Å", "Sb2": "4 Ni (2 at 2.50 and 2 at 2.54 Å), 4 Ti at 2.98 Å and 1 Zr at 3.09 Å"}, "lowest_mixture_of_other_formulas": [{"formula": "Ti3Ni4Sb4", "space_group": "I-42m", "share_of_atoms": 0.667, "formation_energy_eV_per_atom": -0.629, "structure_is_from": "OQMD"}, {"formula": "Zr3Ni4Sb4", "space_group": "I-42m", "share_of_atoms": 0.333, "formation_energy_eV_per_atom": -0.731, "structure_is_from": "OQMD"}], "energy_above_that_mixture_meV_per_atom": 11}, "structure": {"cell": {"a": 5.954, "c": 11.733}, "sites": [["Zr", "2a", 0, 0, 0], ["Ti", "4d", 0, 0.5, 0.25], ["Ni", "8i", 0.2408, 0.2408, 0.1328], ["Sb", "4c", 0, 0.5, 0], ["Sb", "4e", 0, 0, 0.2635]], "relaxed_in": "r²SCAN", "before_relaxation": {"source": "a calculated one from the Open Quantum Materials Database", "space_group": "I-42m", "cell": {"a": 5.979, "c": 11.789}, "sites": [["Zr", "2a", 0, 0, 0], ["Ti", "4d", 0, 0.5, 0.25], ["Ni", "8i", 0.2416, 0.2416, 0.1327], ["Sb", "4c", 0, 0.5, 0], ["Sb", "4e", 0, 0, 0.263]]}}, "notes_on_the_results": {"notes": ["The formation energy is relative to ω-Zr (lower in r²SCAN than its usual form), ω-Ti (lower in r²SCAN than its usual form), ferromagnetic fcc Ni and rhombohedral Sb.", "No moments survive from a start with parallel spins.", "The band gap is indirect, from the zone-boundary point k = (0.5, 0.5, 0) to the zone-boundary point k = (0, 0, 1). The least direct gap lies at a point near k = (0.3, 0, 0.83). Here k is in the reciprocal axes of the conventional cell.", "Without spin–orbit coupling, a narrow gap in r²SCAN of a compound of Sb, Te, Hg or Tl can be too wide as well as too narrow."]}, "run_times": {"relaxation_and_ground_state": ["The learned potential PET-OMat, first guess at the structure, which DFT may not use (11 atoms): 9 s on 4 vCPUs (Intel Xeon).", "r²SCAN single point, 4 runs (11 atoms): from 10 s (75 k-points) to 23 s (256 k-points) on 4 vCPUs (AMD EPYC), summing to 72 s.", "r²SCAN relaxation (11 atoms, 5×5×5 k-mesh, 4 steps): 23 s on 4 vCPUs (AMD EPYC).", "r²SCAN single point with band energies, 3 runs (11 atoms, 147 k-points): from 17 s (bands at 11 k-points) to 35 s (bands at 71 k-points) on 4 vCPUs (AMD EPYC), summing to 77 s.", "r²SCAN+SOC single point with band energies (11 atoms, 75 k-points, bands at 11 k-points): 33 s on 16 vCPUs (Intel Xeon).", "Together these used 21 vCPU-minutes."]}}